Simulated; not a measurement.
{"formula": "K2Gd4Cu4S9", "space_group": "C2/m", "property": "relaxed structure and formation energy", "method": {"name": "r²SCAN", "program": "dft", "known_error": "On compounds other than oxides and halides in our tests, it missed measured formation enthalpies by 0.06 eV per atom and volumes by 1.6% on average. Its competing phases and elements may have used any of our builds. Put on one zero, their energies agreed within 0.13 meV per atom in nine of ten, but about one magnetic run in fifty ended in another state."}, "notes": ["A learned potential took the relaxation's first steps, and DFT finished it. No distortion of lower symmetry was looked for, except any that an order of spins or orbitals brings, so the crystal may be unstable against one.", "The hull is built from a list of measured and predicted phases of these elements, in the same method. Most of those were relaxed by a learned potential and then loosely by DFT, which in a few left the potential's cell as it was.", "In our tests the cohesive energies of 22 transition metals missed by 0.4 eV per atom on average, and a compound carries its elements' errors in proportion.", "A label such as Gd1 counts that element's sites, in the structure's order.", "Our list of phases has no other structure of this formula, so none was compared.", "r²SCAN can choose the wrong magnetic order, or give one to a crystal that really has none."], "values": {"formation_energy_eV_per_atom": -1.627, "energy_above_hull_meV_per_atom": 7, "cohesive_energy_eV_per_atom": 4.78, "band_gap_eV": 1.04, "gap_is_direct": false, "least_direct_gap_eV": 1.19, "density_g_per_cm3": 5.04, "volume_Å3_per_atom": 21.65, "magnetic_order": "antiferromagnetic", "kind_of_order_is_decided_in_this_method": true, "net_moment_μB_per_formula_unit": 0.0, "dimensions_of_bonding": 3, "is_polar": false, "nearest_neighbours_Å": {"Cu–S": 2.34, "Gd–S": 2.69, "K–S": 3.15}, "neighbours": {"K": "8 S at 3.15 to 3.84 Å and 3 Cu (2 at 3.68 and 1 at 3.79 Å) [1 more S at 4.36 Å]", "Gd1": "6 S at 2.70 to 2.83 Å and 5 Cu (1 at 3.23, 2 at 3.27 and 2 at 3.31 Å) [GdS₆ octahedron, angles 87 to 93°]", "Gd2": "6 S at 2.69 to 2.83 Å and 2 Cu at 3.31 Å [GdS₆ octahedron, angles 85 to 95°]", "Cu1": "4 S (1 at 2.34, 2 at 2.35 and 1 at 2.50 Å) and 4 Gd (2 at 3.27 and 2 at 3.31 Å) [CuS₄ tetrahedron, angles 107 to 115°]", "Cu2": "4 S (2 at 2.34, 1 at 2.36 and 1 at 2.53 Å), 1 Cu at 2.58 Å and 3 Gd (1 at 3.23 and 2 at 3.31 Å) [CuS₄ tetrahedron, angles 106 to 116°]", "S1": "4 Gd at 2.83 Å and 2 K at 3.84 Å", "S2": "2 Cu at 2.34 Å (116° apart), 3 Gd (1 at 2.74 and 2 at 2.83 Å) and 1 K at 3.15 Å", "S3": "1 Cu at 2.34 Å, 3 Gd (2 at 2.75 and 1 at 2.80 Å) and 2 K at 3.22 Å", "S4": "2 Cu at 2.35 Å (115° apart), 2 Gd at 2.69 and 2.70 Å and 2 K at 3.22 Å", "S5": "3 Cu (1 at 2.36, 1 at 2.50 and 1 at 2.53 Å), 2 Gd at 2.73 Å and 2 K at 3.48 Å"}, "shortest_distances_of_other_pairs_Å": {"K–K": 3.97, "Gd–Gd": 3.97}, "lowest_mixture_of_other_formulas": [{"formula": "KGd2CuS4", "space_group": "Cmcm", "share_of_atoms": 0.842, "formation_energy_eV_per_atom": -1.899, "structure_is_from": "the Materials Project"}, {"formula": "Cu3S2", "space_group": "P-42_1m", "share_of_atoms": 0.132, "formation_energy_eV_per_atom": -0.267, "structure_is_by_analogy": true}, {"formula": "Cu", "share_of_atoms": 0.026}], "energy_above_that_mixture_meV_per_atom": 7}, "structure": {"cell": {"a": 13.771, "b": 3.967, "c": 16, "beta": 109.73}, "sites": [["K", "4i", 0.0272, 0, 0.7687], ["Gd", "4i", 0.234, 0, 0.6047], ["Gd", "4i", 0.345, 0, 0.9463], ["Cu", "4i", 0.2465, 0, 0.2281], ["Cu", "4i", 0.4325, 0, 0.5397], ["S", "2a", 0, 0, 0], ["S", "4i", 0.1347, 0, 0.4249], ["S", "4i", 0.3016, 0, 0.1052], ["S", "4i", 0.3476, 0, 0.7788], ["S", "4i", 0.3908, 0, 0.3733]], "relaxed_in": "r²SCAN", "before_relaxation": {"source": "a guess, made by putting other elements into another crystal's structure, and relaxing or resizing it with learned potentials", "space_group": "C2/m", "cell": {"a": 13.836, "b": 3.973, "c": 16.006, "beta": 109.75}, "sites": [["K", "4i", 0.0261, 0, 0.7682], ["Gd", "4i", 0.2342, 0, 0.6045], ["Gd", "4i", 0.3449, 0, 0.9464], ["Cu", "4i", 0.2475, 0, 0.2295], ["Cu", "4i", 0.4324, 0, 0.5401], ["S", "2a", 0, 0, 0], ["S", "4i", 0.135, 0, 0.4248], ["S", "4i", 0.3013, 0, 0.1055], ["S", "4i", 0.3462, 0, 0.7788], ["S", "4i", 0.3907, 0, 0.3747]]}}, "notes_on_the_results": {"notes": ["Through its 6 S, Gd1 shares edges with 4 Gd and 5 Cu, and corners with 1 Gd (Gd–S–Gd 146°) and 4 Cu. Through its 6 S, Gd2 shares edges with 5 Gd and 2 Cu, and corners with 3 Gd (Gd–S–Gd 146 to 180°) and 1 Cu. Through its 4 S, Cu1 shares edges with 4 Gd, and corners with 1 Gd and 4 Cu (Cu–S–Cu 115 to 153°). Through its 4 S, Cu2 shares edges with 3 Gd and 1 Cu, and corners with 4 Gd and 4 Cu (Cu–S–Cu 116 to 153°). That count leaves out K.", "The formation energy is relative to bcc K, ferromagnetic hcp Gd, fcc Cu and orthorhombic S₈.", "The relaxed crystal is itself among the listed phases, one built by analogy with a form of K₂Ho₄Cu₄S₉.", "The band gap is indirect, from Γ to the zone-boundary point k = (1, 0, 0). The least direct gap lies at the zone-boundary point k = (1, 0, 0). Here k is in the reciprocal axes of the conventional cell.", "At its size, the gap in r²SCAN is typically 20 to 40% too narrow, by our tests, and can be under half the real one."]}, "run_times": {"relaxation_and_ground_state": ["The learned potential PET-OMat, first guess at the structure, which DFT may not use (19 atoms): 11 s on 4 vCPUs (Intel Xeon).", "r²SCAN single point, 33 runs (spin-polarised): from 13 s (19 atoms, 80 k-points, light settings) to 88 s (38 atoms, 40 k-points, light settings) on 16 vCPUs, summing to 22 min.", "r²SCAN relaxation (19 atoms, 64 k-points, spin-polarised, 5 steps): 40 s on 16 vCPUs (Intel Xeon).", "r²SCAN single point with band energies, 2 runs (19 atoms, 120 k-points, spin-polarised): 81 s (bands at 16 k-points) and 94 s (bands at 62 k-points) on 16 vCPUs (Intel Xeon).", "Together these used 6.8 vCPU-hours."]}}